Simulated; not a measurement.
{"formula": "PuBrF", "space_group": "P4/nmm", "property": "Bader charges", "method": {"name": "r²SCAN+U (U = 1 eV on Pu), with Bader's analysis of the density", "program": "our DFT code", "known_error": "In our tests on over 100 crystals, our DFT code's and VASP's mean charges of an element differed by 0.01 e in the median, and by about 0.3 e at most, in perchlorates, where our DFT code's match a calculation with all the electrons."}, "notes": ["A Bader charge is not an oxidation state: in a salt it's usually smaller, and in an alloy it also counts how the atoms share the space.", "Our own script averages the atoms' charges, and gives any maximum of the density on a bond between two like atoms of a non-metal or metalloid to those atoms.", "Electrons between the atoms, as in an electride, count as an atom's unless the density has a maximum there.", "The values leave out spin–orbit coupling.", "The remaining notes are on the crystal's structure and ground state.", "The ground state's moments on plutonium are the spins alone, without the orbital moments that spin–orbit coupling brings. The real moments on plutonium, and their order, may be quite different, and in many such metals they vanish.", "r²SCAN+U can choose the wrong magnetic order, or give one to a crystal that really has none."], "caution": "The crystal's structure or ground state is in some doubt; see the notes after the results.", "values": {"mean_charges_e": {"Pu": 1.61, "Br": -0.77, "F": -0.84}, "mean_basin_volumes_Å3": {"Pu": 21.9, "Br": 30.6, "F": 12.5}}, "structure": {"origin_choice": 2, "cell": {"a": 4.211, "c": 7.331}, "sites": [["Pu", "2c", 0.25, 0.25, 0.199], ["Br", "2c", 0.25, 0.25, 0.6477], ["F", "2a", 0.75, 0.25, 0]], "relaxed_in": "r²SCAN+U (U = 1 eV on Pu)", "starting_structure": "a calculated one from the Alexandria database"}, "ground_state": {"method": "r²SCAN+U", "program": "our DFT code", "energy_above_hull_meV_per_atom": 0, "magnetic_order": "antiferromagnetic", "kind_of_order_is_decided_in_this_method": false}, "notes_on_the_results": {"notes": ["The remaining notes are on the crystal's structure and ground state.", "The lowest calculated mixture of competing phases rests on the fitted energy of Pu, with which that metal's compounds can be off by 1 eV for each of its atoms. Alloys and other metal-rich compounds of Pu are left out in r²SCAN+U, and one of them might lower the mixture.", "The magnetic order is undecided, since the lowest states are too close to rank with confidence.", "The crystal comes out as a metal with its U, which suits insulators: a U favours moments, and an order of charges or orbitals that would open a gap can be missed.", "Spin–orbit coupling takes the ground state's density of states at the Fermi level from 0.15 to 0.00 per eV per atom."]}, "run_times": {"this_property": ["Our DFT code, r²SCAN+U single point with Bader charges (12 atoms, 392 k-points, spin-polarised): 34 s on 16 vCPUs (Intel Xeon)."]}}